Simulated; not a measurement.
{"formula": "RbBiCr4O14", "space_group": "P2_1/c", "property": "point defect", "of": {"defect": "P on Cr's site", "site": ["Cr", "4e", 0.2341, 0.0518, 0.6315]}, "method": {"name": "HSE06 supercell at one k-point, with the atoms held where r²SCAN left them after a search in PBEsol, and corrected for its size", "program": "VASP 6.6.1, with our DFT code for the band gap and the permittivities, and pydefect 0.10.1 for the correction"}, "notes": ["Only the nearest neighbours are listed, so longer bonds may be left out.", "In such a compound of Bi and Cr, HSE06's gap may be too wide as well as too narrow, and the levels' depths err with it."], "caution": "Some of these results are doubtful; see the notes after them.", "structure": {"cell": {"a": 8.88, "b": 17.04, "c": 8.3, "beta": 91.71}, "sites": [["Rb", "4e", -0.0029, 0.1234, 0.2639], ["Bi", "4e", 0.4913, 0.1245, 0.2911], ["Cr", "4e", 0.2341, 0.0518, 0.6315], ["Cr", "4e", 0.2695, 0.7033, 0.8377], ["Cr", "4e", 0.2846, 0.1845, 0.9159], ["Cr", "4e", 0.2984, 0.5589, 0.5871], ["O", "4e", 0.0566, 0.0476, 0.6387], ["O", "4e", 0.1267, 0.7066, 0.9466], ["O", "4e", 0.126, 0.2217, 0.8736], ["O", "4e", 0.1637, 0.5176, 0.4907], ["O", "4e", 0.2243, 0.6444, 0.6706], ["O", "4e", 0.2794, 0.1, 0.4705], ["O", "4e", 0.3035, 0.5369, 0.1335], ["O", "4e", 0.2933, 0.1607, 0.1086], ["O", "4e", 0.308, 0.7071, 0.2755], ["O", "4e", 0.3096, 0.1007, 0.7994], ["O", "4e", 0.3663, 0.5016, 0.7269], ["O", "4e", 0.4099, 0.6643, 0.9348], ["O", "4e", 0.4172, 0.2449, 0.8711], ["O", "4e", 0.4299, 0.5839, 0.4642]], "relaxed_in": "r²SCAN", "starting_structure": "a measured one from the Crystallography Open Database"}, "values": {"host_band_gap_eV": 3.42, "stable_charges": null, "transition_levels": [{"charges": "+2/-1", "above_valence_band_eV": null, "below_conduction_band_eV": null}]}, "ground_state": {"method": "r²SCAN", "program": "our DFT code", "energy_above_hull_meV_per_atom": 1, "magnetic_order": "none"}, "notes_on_the_results": {"notes": ["Charges from +3 to −1 were calculated, in a supercell of 160 atoms whose images lie 12.0 Å apart. There, at one mean-value k-point, away from Γ, VASP relaxed 21 defect structures with PBEsol, and then, with r²SCAN, the best at each charge that the defect held. A relaxation stops, often at its first step in the second functional, once it is predicted to gain under 4 meV more in the first or 8 meV in the second, and that gain is counted. One that runs out of steps may have up to 50 meV left. The size correction (after Kumagai and Oba) uses a static permittivity of 8 to 22 by axis. Of three sites it is on the one that is lowest at a charge of −1, by 0.05 and 0.17 eV in PBEsol. Its other charges were started only there, and on another site its levels may differ. Of the four sites that Cr has, only three were calculated.", "VASP then ran HSE06 on four of the defect's structures and on the perfect cell, with the atoms held. Those are the states that were stable in r²SCAN or might become so, and the hybrid hasn't tested any other charge. The valence-band top is the perfect cell's highest level, moved by r²SCAN's step from its k-point to the true top, and the gap of 3.4 eV is HSE06's by our DFT code. These values leave out spin–orbit coupling, which narrows the ground state's gap by 0.06 eV.", "The study in r²SCAN has these doubts. The closed shell at a charge of +1 came out unstable beside a stable open one, from whose structure it wasn't started. So a lower form or spin of it may have been missed, and its energy and levels aren't settled. The hybrid ran only on its structures, so a level beside a charge of +1 isn't settled here either.", "As the Fermi level rises through the gap, the defect's charge seems to go from +2 to −1. (+2/−1) isn't settled, and came out 1.19 eV above the valence-band top and 2.23 eV below the conduction-band bottom. It takes more than one electron at once (negative U), and there the charge +1 lies 0.56 eV higher and 0 lies 0.02 eV higher.", "Counting from the valence-band top, the study from r²SCAN's energies, in the same gap, has (+2/0) at 0.90 eV; (0/−1) at 1.31 eV. Not all of that study's levels are settled.", "At a charge of −1, it has 4 O at 1.48 to 1.62 Å, where Cr had 4 O at 1.58 to 1.74 Å. At a charge of +2, with one unpaired electron and 76% of the atoms' spin on one O, it has 4 O at 1.47 to 1.66 Å, where Cr had 4 O at 1.58 to 1.74 Å (of which 1 O is now 2.41 Å away), and lies 1.2 Å off the site, and one O atom has moved 1.9 Å off its site, and two O have formed a bond of 1.36 Å.", "At a charge of 0, HSE06 leaves a force of 1.8 eV/Å, net of any in the perfect cell, on an atom of a localised state that misses being stable by 0.02 eV, so that state might gain up to some tenths of an eV by relaxing.", "The remaining notes are on the crystal's structure and ground state.", "Without spin–orbit coupling, a wide gap in r²SCAN of an oxide of Bi is typically within about 10% of the measured edge of absorption."], "on_the_method": {"known_error": "Only two deep acceptors' levels were checked, which were 0.06 and 0.13 eV deeper than measured."}}, "run_times": {"this_property": ["Our DFT code, r²SCAN single point (80 atoms, 8 k-points): 13 s on 16 vCPUs (AMD EPYC).", "Our DFT code, HSE06 single point with band energies (80 atoms, 4 k-points, bands at 3 k-points): 6.7 min on 32 vCPUs (AMD EPYC).", "Our DFT code, r²SCAN single point with band energies (80 atoms, 16 k-points, bands at 4 k-points): 65 s on 16 vCPUs (Intel Xeon).", "Our DFT code, r²SCAN DFPT Γ-point phonons, permittivity and Born charges with their ground state (80 atoms, 18 k-points, further k-points of its own for the field's response): 21 min on 16 vCPUs (AMD EPYC).", "pydefect, finite-size charge corrections, 26 runs: 2 to 5 s each on 4 vCPUs, summing to 73 s.", "Its runs, timed or not, include those on the perfect crystal, and the semilocal search for the defect's structures."]}}